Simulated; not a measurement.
{"formula": "La3Ni3In8", "space_group": "C2/m", "property": "relaxed structure and formation energy", "method": {"name": "r²SCAN", "program": "dft", "known_error": "On alloys and other crystals with few anions or none in our tests, it missed measured formation enthalpies by 0.05 eV per atom and volumes by 1.5% on average. Its competing phases and elements may have used any of our builds. Put on one zero, their energies agreed within 0.13 meV per atom in nine of ten, but about one magnetic run in fifty ended in another state."}, "notes": ["A learned potential took the relaxation's first steps, and DFT finished it. No distortion of lower symmetry was looked for, except any that an order of spins or orbitals brings, so the crystal may be unstable against one.", "The hull is built from a list of measured and predicted phases of these elements, in the same method. Most of those were relaxed by a learned potential and then loosely by DFT, which in a few left the potential's cell as it was.", "In our tests the cohesive energies of 22 transition metals missed by 0.4 eV per atom on average, and a compound carries its elements' errors in proportion.", "The states at the Fermi level are averaged over about 0.1 eV.", "A label such as La1 counts that element's sites, in the structure's order.", "The formation energy is relative to double hcp La, ferromagnetic fcc Ni and tetragonal In.", "Our list of phases has no other structure of this formula, so none was compared."], "values": {"formation_energy_eV_per_atom": -0.445, "energy_above_hull_meV_per_atom": 75, "cohesive_energy_eV_per_atom": 3.66, "band_gap_eV": 0.0, "states_at_fermi_level_per_eV_per_atom": 0.52, "unenhanced_sommerfeld_coefficient_mJ_per_K2_per_mol_of_atoms": 1.23, "density_g_per_cm3": 7.83, "volume_Å3_per_atom": 22.89, "magnetic_order": "none", "dimensions_of_bonding": 3, "is_polar": false, "nearest_neighbours_Å": {"Ni–In": 2.55, "La–In": 3.23}, "neighbours": {"La1": "12 In (6 at 3.38, 2 at 3.42 and 4 at 3.89 Å) and 4 Ni at 3.65 Å", "La2": "11 In at 3.23 to 3.66 Å and 3 Ni (1 at 3.24 and 2 at 3.40 Å)", "Ni1": "8 In (2 at 2.64, 4 at 2.86 and 2 at 2.99 Å) [distorted cube]", "Ni2": "5 In at 2.55 to 2.78 Å and 5 La (1 at 3.24, 2 at 3.40 and 2 at 3.65 Å)", "In1": "1 Ni at 2.64 Å, 5 In (2 at 2.98, 2 at 3.21 and 1 at 3.29 Å) and 4 La (2 at 3.23, 1 at 3.38 and 1 at 3.48 Å)", "In2": "4 Ni (2 at 2.64, 1 at 2.78 and 1 at 2.99 Å), 2 In at 3.19 Å and 4 La (1 at 3.27, 2 at 3.29 and 1 at 3.42 Å)", "In3": "1 Ni at 2.55 Å, 4 In (2 at 2.98, 1 at 3.07 and 1 at 3.29 Å) and 5 La (2 at 3.25, 2 at 3.38 and 1 at 3.66 Å)", "In4": "3 Ni (1 at 2.61 and 2 at 2.86 Å), 6 In at 3.07 to 3.21 Å and 4 La (1 at 3.37, 1 at 3.65 and 2 at 3.89 Å)"}, "shortest_distances_of_other_pairs_Å": {"Ni–Ni": 3.91}, "lowest_mixture_of_other_formulas": [{"formula": "La5Ni6In11", "space_group": "Cmmm", "share_of_atoms": 0.571, "formation_energy_eV_per_atom": -0.516, "structure_is_from": "the Materials Project"}, {"formula": "LaNiIn4", "space_group": "Cmcm", "share_of_atoms": 0.351, "formation_energy_eV_per_atom": -0.494, "structure_is_from": "the Materials Project"}, {"formula": "LaIn2", "space_group": "Imma", "share_of_atoms": 0.078, "formation_energy_eV_per_atom": -0.67, "structure_is_from": "the Materials Project"}], "energy_above_that_mixture_meV_per_atom": 75}, "structure": {"cell": {"a": 17.195, "b": 4.813, "c": 9.185, "beta": 122.53}, "sites": [["La", "2a", 0, 0, 0], ["La", "4i", 0.2829, 0, 0.2766], ["Ni", "2c", 0, 0, 0.5], ["Ni", "4i", 0.3421, 0, 0.6768], ["In", "4i", 0.1327, 0, 0.8305], ["In", "4i", 0.1531, 0, 0.4367], ["In", "4i", 0.3528, 0, 0.9645], ["In", "4i", 0.4877, 0, 0.6557]], "relaxed_in": "r²SCAN", "before_relaxation": {"source": "a calculated one from the Alexandria database", "space_group": "C2/m", "cell": {"a": 17.232, "b": 4.906, "c": 9.125, "beta": 121.96}, "sites": [["La", "2a", 0, 0, 0], ["La", "4i", 0.2823, 0, 0.2782], ["Ni", "2c", 0, 0, 0.5], ["Ni", "4i", 0.3368, 0, 0.6633], ["In", "4i", 0.1349, 0, 0.8326], ["In", "4i", 0.1486, 0, 0.4365], ["In", "4i", 0.3534, 0, 0.961], ["In", "4i", 0.4889, 0, 0.6584]]}}, "notes_on_the_results": {"notes": ["No lower state came from starting with parallel or opposed spins."]}, "run_times": {"relaxation_and_ground_state": ["The learned potential PET-OMat, first guess at the structure, which DFT may not use (14 atoms): 9 s on 4 vCPUs (AMD EPYC).", "r²SCAN single point, 2 runs (14 atoms): 19 s (96 k-points, light settings) and 47 s (36 k-points, spin-polarised) on 4 vCPUs (Intel Xeon).", "r²SCAN single point, 9 runs: from 10 s to 21 s (both of those: 28 atoms, 48 k-points, spin-polarised, light settings) on 16 vCPUs, summing to 2.5 min.", "r²SCAN relaxation (14 atoms, 135 k-points, 6 steps): 24 s on 16 vCPUs (AMD EPYC).", "r²SCAN single point with band energies (14 atoms, 135 k-points, bands at 218 k-points): 58 s on 16 vCPUs (Intel Xeon).", "Together these used 67 vCPU-minutes."]}}